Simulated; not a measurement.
{"formula": "LaBi3Ti3O12", "space_group": "Pc", "property": "band gap", "method": {"name": "HSE06, without phonons or spin–orbit coupling, but for the values that name the coupling", "program": "dft", "known_error": "In our tests on 25 oxides of early transition metals to which it gave 2 to 4 eV, HSE06 missed the measured gap, mostly an edge of absorption, by 0.4 eV on average, and was usually too wide."}, "notes": ["The change that spin–orbit coupling makes to the gap is from HSE06 made self-consistent with it.", "Coordinates of k are in the reciprocal axes of the conventional cell."], "values": {"band_gap_eV": 3.88, "gap_type": "indirect", "valence_top_at": "zone-boundary point k = (0.5, 0.5, −0.5)", "conduction_bottom_at": "zone-boundary point k = (0.5, 0, 0)", "least_direct_gap_eV": 3.99, "least_direct_gap_at": "zone-boundary point k = (0.5, 0, 0)", "band_gap_with_spin_orbit_eV": 3.72, "least_direct_gap_with_spin_orbit_eV": 3.83}, "structure": {"cell": {"a": 16.846, "b": 5.402, "c": 5.427, "beta": 98.96}, "sites": [["La", "2a", 0.0004, 0.2475, -0.0105], ["Bi", "2a", 0.2645, 0.2603, 0.1835], ["Bi", "2a", 0.5552, 0.2296, 0.3373], ["Bi", "2a", 0.7089, 0.2717, 0.917], ["Ti", "2a", 0.129, 0.2508, 0.5686], ["Ti", "2a", 0.388, 0.2464, 0.6951], ["Ti", "2a", 0.8743, 0.2514, 0.4296], ["O", "2a", 0.0153, 0.2063, 0.4981], ["O", "2a", 0.1158, 0.4556, 0.2483], ["O", "2a", 0.141, 0.0432, 0.8481], ["O", "2a", 0.2478, 0.319, 0.5858], ["O", "2a", 0.3533, 0.0283, 0.9398], ["O", "2a", 0.3766, 0.4522, 0.375], ["O", "2a", 0.4922, 0.1967, 0.7401], ["O", "2a", 0.6311, 0.4911, 0.6027], ["O", "2a", 0.6314, 0.0095, 0.1016], ["O", "2a", 0.7688, 0.3006, 0.3683], ["O", "2a", 0.8901, 0.0072, 0.178], ["O", "2a", 0.9074, 0.4961, 0.6953]], "relaxed_in": "r²SCAN", "starting_structure": "a calculated one from the Materials Project"}, "ground_state": {"method": "r²SCAN", "program": "dft", "energy_above_hull_meV_per_atom": 0, "band_gap_eV": 2.79, "band_gap_with_spin_orbit_eV": 2.77, "magnetic_order": "none"}, "run_times": {"this_property": ["HSE06 single point with band energies (38 atoms, 30 k-points, bands at 8 k-points): 66 s on 32 vCPUs (AMD EPYC).", "HSE06 single point with band energies (38 atoms, 9 k-points, bands at 3 k-points): 37 s on 16 vCPUs (AMD EPYC).", "HSE06+SOC single point with band energies (38 atoms, 9 k-points, bands at 3 k-points): 4.6 min on 32 vCPUs (AMD EPYC).", "Together these used 3.2 vCPU-hours."]}}